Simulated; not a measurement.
{"formula": "SrAu2Ge2", "space_group": "I4/mmm", "property": "shifts of the vibrations at Γ with pressure", "method": {"name": "harmonic modes at Γ, from force constants by perturbation theory in r²SCAN, in cells with 2% less and more volume, with the shape and atoms relaxed", "program": "The DFT code, with our own scripts for the modes and their slopes", "known_error": "In our only test on a metal, Sb, the slope was nearly twice the measured one, while in 14 insulators without moments, half of 62 measured slopes, all under 10 cm⁻¹ per GPa, were met within 0.4."}, "notes": ["A Grüneisen parameter is −d ln ν/d ln V, and a slope is that times the frequency over the bulk modulus, both at zero pressure and 0 K.", "Under 50 cm⁻¹ neither a Grüneisen parameter nor a slope counts as a value, since a small error in the forces can change them much.", "In our tests, two codes' Grüneisen parameters differed by up to 0.15 for lines above 170 cm⁻¹, and mostly by up to 0.4 for those from 90 to 150, and none under 90 was compared. For a line near 90 cm⁻¹ that pressure softens fast, they were −5.9 and −4.4.", "In our tests on 20 non-magnetic metals in r²SCAN, 1.5 times the k-points along each axis changed the highest line's Grüneisen parameter by 3% or less in 18, and by 10 and 14% in the other two.", "The k-points can move a metal's low modes far: in our tests a denser mesh raised one by half in one metal, and made a large imaginary one real in another.", "The values leave out spin–orbit coupling."], "caution": "Some of these results are doubtful; see the notes after them.", "structure": {"cell": {"a": 4.549, "c": 10.365}, "sites": [["Sr", "2a", 0, 0, 0], ["Au", "4d", 0, 0.5, 0.25], ["Ge", "4e", 0, 0, 0.3789]], "relaxed_in": "r²SCAN", "starting_structure": "a measured one from the Crystallography Open Database"}, "values": {"highest_mode_slope_cm-1_per_GPa": 6.9, "highest_mode_gruneisen_parameter": 2.49, "least_gruneisen_parameter_of_modes_from_50_cm-1": 1.7, "modes": [{"frequency_cm-1": 20, "symmetry": "Eg", "allowed_in": "Raman", "gruneisen_parameter": null, "slope_cm-1_per_GPa": null, "kinetic_energy_and_motion": "Au 79%, Ge 21%"}, {"frequency_cm-1": 52, "symmetry": "B1g", "allowed_in": "Raman", "gruneisen_parameter": 3.1, "slope_cm-1_per_GPa": 2.0, "kinetic_energy_and_motion": "Au 100%"}, {"frequency_cm-1": 97, "symmetry": "Eu", "allowed_in": "infrared", "gruneisen_parameter": 2.5, "slope_cm-1_per_GPa": 3.1, "kinetic_energy_and_motion": "Sr 67%, Au 28%"}, {"frequency_cm-1": 117, "symmetry": "A2u", "allowed_in": "infrared", "gruneisen_parameter": 2.3, "slope_cm-1_per_GPa": 3.4, "kinetic_energy_and_motion": "Sr 85%"}, {"frequency_cm-1": 129, "symmetry": "A2u", "allowed_in": "infrared", "gruneisen_parameter": 2.0, "slope_cm-1_per_GPa": 3.4, "kinetic_energy_and_motion": "Ge 75%, Au 24%; stretches Au–Ge"}, {"frequency_cm-1": 149, "symmetry": "Eu", "allowed_in": "infrared", "gruneisen_parameter": 2.2, "slope_cm-1_per_GPa": 4.2, "kinetic_energy_and_motion": "Ge 71%, Sr 19%; stretches Au–Ge"}, {"frequency_cm-1": 168, "symmetry": "Eg", "allowed_in": "Raman", "gruneisen_parameter": 1.7, "slope_cm-1_per_GPa": 3.8, "kinetic_energy_and_motion": "Ge 79%, Au 21%; stretches Au–Ge"}, {"frequency_cm-1": 215, "symmetry": "A1g", "allowed_in": "Raman", "gruneisen_parameter": 2.49, "slope_cm-1_per_GPa": 6.9, "kinetic_energy_and_motion": "Ge 100%; stretches Ge–Ge and Au–Ge"}], "bulk_modulus_GPa": 78, "percent_change_of_axes_for_1_percent_of_volume": {"a": 0.38, "c": 0.25}}, "ground_state": {"method": "r²SCAN", "program": "dft", "energy_above_hull_meV_per_atom": 0, "magnetic_order": "none"}, "notes_on_the_results": {"notes": ["If it's really a metal, free electrons largely hide the infrared lines.", "A separate calculation of its harmonic spectrum, by frozen waves, found no imaginary mode at its own wavevectors."]}, "run_times": {"this_property": ["r²SCAN relaxation in a fixed cell, 3 runs (5 atoms, 864 k-points): from 15 s (2 steps) to 24 s (3 steps) on 4 vCPUs (AMD EPYC), summing to 57 s.", "r²SCAN relaxation in a fixed cell, 2 runs (5 atoms, 864 k-points): 7 s (1 step) and 8 s (3 steps) on 16 vCPUs (AMD EPYC).", "r²SCAN DFPT Γ-point phonons with their ground state, 3 runs (5 atoms, 864 k-points): 2.0 to 2.6 min each on 16 vCPUs (AMD EPYC), summing to 7.0 min.", "Together these used 2.0 vCPU-hours."]}}